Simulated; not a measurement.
{"formula": "Rb2Mg2InCl7", "space_group": "I4/mmm", "property": "Bader charges", "method": {"name": "r²SCAN+rVV10, with Bader's analysis of the density", "program": "our DFT code", "known_error": "In our tests on over 100 crystals, our DFT code's and VASP's mean charges of an element differed by 0.01 e in the median, and by about 0.3 e at most, in perchlorates, where our DFT code's match a calculation with all the electrons."}, "notes": ["A Bader charge is not an oxidation state: in a salt it's usually smaller, and in an alloy it also counts how the atoms share the space.", "Our own script averages the atoms' charges, and gives any maximum of the density on a bond between two like atoms of a non-metal or metalloid to those atoms.", "The remaining notes are on the crystal's structure and ground state.", "The gap of a halide in r²SCAN+rVV10 is typically 25 to 35% too narrow, by our tests."], "structure": {"cell": {"a": 4.949, "c": 25.885}, "sites": [["Rb", "4e", 0, 0, 0.1822], ["Mg", "4e", 0, 0, 0.4029], ["In", "2a", 0, 0, 0], ["Cl", "2b", 0, 0, 0.5], ["Cl", "4e", 0, 0, 0.3074], ["Cl", "8g", 0, 0.5, 0.0938]], "relaxed_in": "r²SCAN+rVV10", "starting_structure": "a calculated one from the Alexandria database"}, "values": {"mean_charges_e": {"Rb": 0.87, "Mg": 1.74, "In": 0.84, "Cl": -0.87}, "mean_basin_volumes_Å3": {"Rb": 27.8, "Mg": 5.4, "In": 29.0, "Cl": 31.0}}, "ground_state": {"method": "r²SCAN+rVV10", "program": "our DFT code", "energy_above_hull_meV_per_atom": 25, "magnetic_order": "none"}, "run_times": {"this_property": ["Our DFT code, r²SCAN+rVV10 single point with Bader charges (12 atoms, 128 k-points): 30 s on 4 vCPUs (Intel Xeon)."]}}